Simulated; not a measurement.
{"formula": "Fe5Ga3Si2", "space_group": "Cmcm", "property": "band gap", "method": {"name": "HSE06, without phonons or spin–orbit coupling", "program": "dft", "known_error": "In our tests HSE06 closed several narrow gaps, of up to 0.3 eV, and an optical one of 0.75 eV. A zero can also be false where the real crystal has a lower symmetry."}, "notes": ["The remaining notes are on the crystal's structure and ground state.", "r²SCAN puts the magnetic metals Cr, Fe and Co too low in energy beside many of their compounds, so one that has been made can seem unstable, most of all where that element is among its competing phases.", "r²SCAN can give a metal moments that are too large, or that the real one lacks, and can choose the wrong order."], "structure": {"cell": {"a": 3.947, "b": 11.733, "c": 11.377}, "sites": [["Fe", "4c", 0, 0.3409, 0.25], ["Fe", "8f", 0, 0.1536, 0.1419], ["Fe", "8f", 0, 0.4695, 0.6425], ["Ga", "4a", 0, 0, 0], ["Ga", "8f", 0, 0.3299, 0.0232], ["Si", "4c", 0, 0.7215, 0.25], ["Si", "4c", 0, 0.9591, 0.25]], "relaxed_in": "r²SCAN", "starting_structure": "a guess, made by putting other elements into a known structure and scaling its cell"}, "values": {"band_gap_eV": 0.0}, "ground_state": {"method": "r²SCAN", "program": "dft", "energy_above_hull_meV_per_atom": 54, "band_gap_eV": 0.0, "magnetic_order": "antiferromagnetic"}, "run_times": {"this_property": ["HSE06 single point with band energies (20 atoms, 96 k-points, bands at 7 k-points, spin-polarised): 2.4 min on 32 vCPUs (AMD EPYC).", "HSE06 single point (20 atoms, 96 k-points, spin-polarised): 2.5 min on 16 vCPUs (AMD EPYC).", "Together these used 1.9 vCPU-hours."]}}